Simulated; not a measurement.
{"formula": "K2UO4", "space_group": "I4/mmm", "property": "Seebeck coefficient against doping and temperature", "of": {"carriers": "electrons"}, "method": {"name": "Boltzmann equation at a constant relaxation time, on r²SCAN's bands with spin–orbit coupling", "program": "The DFT code and BoltzTraP2 26.3.1", "known_error": "In our only tests with gaps over 1 eV in r²SCAN, on three oxides and TiCoSb, whose gaps reach 2.2 eV, it fell short of all 14 measured coefficients, typically by a third."}, "notes": ["BoltzTraP2 interpolated the bands from 81 k-points that symmetry leaves distinct, and misses further points near the edges by about 1 meV.", "Each mass is that of one parabolic band with as many electrons and the same conductivity or Seebeck coefficient.", "While one sign of carrier conducts, the coefficient depends on how the relaxation time changes with energy, and not on its length. The second set of values has scattering in proportion to the density of states, which in doped crystals missed measurements by more, nearly always falling short, and sometimes had the wrong sign.", "Doping only moves the Fermi level in the static crystal's bands, which is crude at 10²¹ per cm³. Phonon drag and polarons are left out, and whether the crystal can be so doped or so heated isn't calculated.", "The remaining notes are on the crystal's structure and ground state.", "Where empty 5f levels set the gap, that in r²SCAN can be far narrower than a hybrid functional's, and we haven't tested it against measurement.", "With spin–orbit coupling a gap in r²SCAN is usually too narrow, so it needn't be nearer the real one than the gap without."], "caution": "Some of these results are doubtful; see the notes after them.", "values": {"net_doping_per_cm3": [1e+18, 1e+19, 1e+20, 1e+21], "seebeck_coefficient_microvolt_per_K": {"300 K": [-718, -519, -322, -134], "600 K": [-802, -603, -406, -213], "900 K": [-841, -655, -457, -262]}, "seebeck_coefficient_with_scattering_by_density_of_states_microvolt_per_K": {"300 K": [-686, -488, -290, -97], "600 K": [-797, -599, -402, -222], "900 K": [-876, -703, -506, -320]}, "seebeck_coefficient_by_axis_microvolt_per_K": {"a": {"300 K": [-718, -519, -322, -134], "600 K": [-802, -603, -406, -213], "900 K": [-842, -655, -457, -262]}, "c": {"300 K": [-827, -629, -436, -277], "600 K": [-919, -721, -522, -320], "900 K": [-583, -703, -507, -304]}}, "conductivity_over_relaxation_time_1e18_per_ohm_m_s": {"300 K": [0.0039, 0.039, 0.39, 3.3], "600 K": [0.0026, 0.026, 0.26, 2.4], "900 K": [0.002, 0.02, 0.2, 1.9]}, "conductivity_over_relaxation_time_by_axis_1e18_per_ohm_m_s": {"a": {"300 K": [0.0059, 0.059, 0.58, 5.0], "600 K": [0.0039, 0.039, 0.39, 3.5], "900 K": [0.0031, 0.03, 0.3, 2.9]}, "c": {"300 K": [3e-07, 3e-06, 3e-05, 0.00036], "600 K": [6e-07, 6e-06, 6e-05, 0.00066], "900 K": [8.2e-07, 6.9e-06, 6.9e-05, 0.00072]}}, "undoped_seebeck_coefficient_microvolt_per_K": {"900 K": 707}, "undoped_seebeck_coefficient_with_scattering_by_density_of_states_microvolt_per_K": {"900 K": 854}, "undoped_seebeck_coefficient_by_axis_microvolt_per_K": {"a": {"900 K": 706}, "c": {"900 K": 933}}, "undoped_conductivity_over_relaxation_time_1e18_per_ohm_m_s": {"900 K": 0.00041}, "undoped_conductivity_over_relaxation_time_by_axis_1e18_per_ohm_m_s": {"a": {"900 K": 0.00061}, "c": {"900 K": 3.8e-06}}, "undoped_carriers_of_each_sign_per_cm3": {"900 K": 3.3e+16}, "fermi_level_above_the_conduction_band_bottom_eV": {"300 K": [-0.17, -0.11, -0.05, 0.03], "600 K": [-0.39, -0.27, -0.15, -0.02], "900 K": [-0.62, -0.45, -0.27, -0.08]}, "conductivity_mass_in_electron_masses": {"300 K": [7.2, 7.2, 7.3, 8.5], "600 K": [11, 11, 11, 12], "900 K": [14, 14, 14, 15]}, "seebeck_mass_in_electron_masses": {"300 K": [5.7, 5.7, 5.6, 5.2], "600 K": [5.4, 5.4, 5.4, 5.4], "900 K": [5.4, 5.4, 5.4, 5.4]}, "highest_power_factor_over_relaxation_time_1e10_W_per_m_K2_s": {"300 K": 6.3, "600 K": 11, "900 K": 13}, "doping_at_that_power_factor_per_cm3": {"300 K": 6e+20, "600 K": 1e+21, "900 K": 1e+21}, "seebeck_coefficient_at_that_power_factor_microvolt_per_K": {"300 K": -178, "600 K": -213, "900 K": -262}, "gap_of_these_bands_eV": 1.67}, "structure": {"cell": {"a": 4.34, "c": 13.2}, "sites": [["K", "4e", 0, 0, 0.3491], ["U", "2a", 0, 0, 0], ["O", "4c", 0, 0.5, 0], ["O", "4e", 0, 0, 0.146]], "relaxed_in": "r²SCAN", "starting_structure": "a measured one from the Crystallography Open Database"}, "ground_state": {"method": "r²SCAN", "program": "dft", "energy_above_hull_meV_per_atom": 0, "magnetic_order": "none"}, "notes_on_the_results": {"notes": ["The undoped crystal's own electrons and holes change the coefficient by 10 μV/K or more up to 10¹⁸ per cm³ at 900 K, and the second set's often at heavier doping and lower temperature too. Those values hang on the gap, and on giving electrons and holes the same relaxation time. r²SCAN usually makes a gap too narrow. HSE06 gives these bands a gap of 3.20 eV.", "The electrons are so heavy that they may hop rather than move in bands, which the calculation assumes.", "The bands have a gap of 1.67 eV, against a gap of 2.24 eV without spin–orbit coupling. r²SCAN puts empty f bands too low and filled ones too high, so these results would be unreliable if the narrow f bands of U lay near a band edge, which this calculation doesn't tell.", "Within 0.3 eV of their bottom, the conduction bands have minima at the zone-boundary point k = (0.5, 0.5, 0) (one valley) and at the zone-boundary point k = (0.5, 0.5, 0) (one valley, 0.12 eV higher). Here k is in the reciprocal axes of the conventional cell. Valleys with a barrier of under 15 meV between them count as one.", "The electrons are so heavy that their band is probably the f band of U, so these values are unreliable.", "The undoped values hang on the gap, and the coefficient above all on the assumption that electrons and holes have the same relaxation time. At 900 K they hold only for a perfect crystal, since a real one's defects can outnumber so few carriers. At 900 K the coefficient can be tens of μV/K off, since the sums count no state over 18 kT from the Fermi level. At 300 and 600 K the gap is too wide for the sums to give them.", "The values without an axis are for grains of all orientations side by side. It can conduct under 5% as well along c as it does at best, so the coefficient there is of little use.", "The highest power factor is sought among the dopings of 10¹⁷ to 10²¹ per cm³ that give the coefficient the carriers' own sign, and leave the Fermi level within 0.5 eV of the gap. At 600 and 900 K it is still rising at one of those limits."]}, "run_times": {"this_property": ["r²SCAN+SOC single point with band energies, 2 runs (7 atoms, 72 k-points): 8 s (bands at 38 k-points) and 14 s (bands at 83 k-points) on 16 vCPUs (Intel Xeon).", "BoltzTraP2, band interpolation and Boltzmann transport (7 atoms, 7 bands, 81 irreducible k-points): 5 s on 4 vCPUs (AMD EPYC).", "BoltzTraP2, band interpolation and search for valleys (7 atoms, 7 bands, 81 irreducible k-points): 3 s on 4 vCPUs (AMD EPYC).", "Together these used 6.4 vCPU-minutes."]}}